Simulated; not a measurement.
{"formula": "LaAu5Ga2Sn", "space_group": "P4/mmm", "property": "Bader charges", "method": {"name": "r²SCAN, with Bader's analysis of the density", "program": "our DFT code", "known_error": "In our tests on over 100 crystals, our DFT code's and VASP's mean charges of an element differed by 0.01 e in the median, and by about 0.3 e at most, in perchlorates, where our DFT code's match a calculation with all the electrons."}, "notes": ["Sites are numbered by element in the order of the structure's list, and are given only where an element's atoms differ by 0.05 e or more.", "A Bader charge is not an oxidation state: in a salt it's usually smaller, and in an alloy it also counts how the atoms share the space.", "Our own script averages the atoms' charges, and gives any maximum of the density on a bond between two like atoms of a non-metal or metalloid to those atoms.", "Electrons between the atoms, as in an electride, count as an atom's unless the density has a maximum there.", "The values leave out spin–orbit coupling."], "values": {"mean_charges_e": {"La": 1.68, "Au": -0.58, "Ga": 0.28, "Sn": 0.68}, "charges_of_unlike_sites_e": {"Au1": -0.28, "Au2": -0.66}, "mean_basin_volumes_Å3": {"La": 22.1, "Au": 21.8, "Ga": 15.6, "Sn": 18.9}}, "structure": {"cell": {"a": 4.543, "c": 8.788}, "sites": [["La", "1a", 0, 0, 0], ["Au", "1d", 0.5, 0.5, 0.5], ["Au", "4i", 0, 0.5, 0.2797], ["Ga", "2h", 0.5, 0.5, 0.1421], ["Sn", "1b", 0, 0, 0.5]], "relaxed_in": "r²SCAN", "starting_structure": "a calculated one from the Alexandria database"}, "ground_state": {"method": "r²SCAN", "program": "our DFT code", "energy_above_hull_meV_per_atom": 38, "magnetic_order": "none"}, "run_times": {"this_property": ["Our DFT code, r²SCAN single point with Bader charges (9 atoms, 486 k-points): 21 s on 4 vCPUs (AMD EPYC)."]}}